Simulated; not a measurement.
{"formula": "Cs2AgInAt6", "space_group": "Fm-3m", "property": "optical response and colour of a metal", "method": {"name": "r²SCAN+rVV10", "program": "dft", "known_error": "In our tests on 21 metals, its reflectance near 633 nm missed the measured one by 4 percentage points in the median, but by 19 to 28 in copper, TiN and AuAl₂, and in an earlier test by 38 in VN."}, "notes": ["The spectrum is that of independent particles, without local fields or spin–orbit coupling. The free electrons' damping isn't calculated, but taken as 0.1 eV. The transitions between bands are smeared by 0.1 eV, and their lifetimes, which would smooth peaks and dips, are left out.", "A reflectance is a flat surface's at normal incidence, and the colour is that of its mirror reflection in daylight. They and ε are means over polarisations. The film is free-standing and has that mean ε, and the sunlight is AM1.5G. The sphere is far smaller than the wavelength, and a value for a range is a mean over photon energy. The dip is the lowest clear local minimum from 390 to 750 nm, and its place is only rough.", "The remaining notes are on the crystal's structure and ground state.", "Nearly all the compounds of At from which the hull is built are copies of like elements' compounds, so a missing competing phase is likelier than usual.", "Spin–orbit coupling, left out unless a result names it, is strong in At. In our r²SCAN tests it raised four astatides' formation energies by 0.2 eV per At atom, lowered KAtF₄'s by as much, and narrowed the astatides' gaps by up to 0.9 eV."], "caution": "Some of these results are doubtful; see the notes after them.", "values": {"unscreened_plasma_energy_of_free_electrons_eV": null, "lowest_plasmon_eV": null, "interband_onset_eV": null, "reflectance_percent": {"450 nm": 19, "550 nm": 14, "633 nm": 15, "650 nm": 16}, "permittivity_at_633_nm": {"ε1": 4.1, "ε2": 2.4}, "dip_in_reflectance": {"wavelength_nm": 540, "reflectance_percent": 14}, "interband_ε2": {"0.5 eV": 1.4, "0.75 eV": 3.2, "1 eV": 3.2, "1.25 eV": 3.3, "1.5 eV": 4.1, "2 eV": 2.3, "3 eV": 2.5, "5 eV": 3.8}, "colour_CIELAB": {"L*": 45, "a*": 6, "b*": -9, "C*": 11}, "sunlight_absorbed_by_an_opaque_piece_percent": 81, "daylight_through_a_10_nm_film_percent": 81, "absorption_of_a_small_sphere_in_water_um2_per_um3": {"400 to 700 nm": 5.7, "700 to 1350 nm": 5.9}, "mean_interband_ε2_from_800_to_2500_nm": 3.2}, "structure": {"cell": {"a": 12.105}, "sites": [["Cs", "8c", 0.25, 0.25, 0.25], ["Ag", "4a", 0, 0, 0], ["In", "4b", 0.5, 0.5, 0.5], ["At", "24e", 0.2498, 0, 0]], "relaxed_in": "r²SCAN+rVV10", "starting_structure": "a guess, made by putting other elements into another crystal's structure, with its cell estimated from like compounds, by learned potentials and a fit to DFT's volumes"}, "ground_state": {"method": "r²SCAN+rVV10", "program": "dft", "energy_above_hull_meV_per_atom": 30, "magnetic_order": "none"}, "notes_on_the_results": {"notes": ["In this method it is a semimetal, whose few free carriers depend on how the Fermi level is smeared. Their plasma energy comes out about 1.1 eV, which is too rough to count as a value, and the plasmon gets none either.", "Up to 8 eV, the mean ε₂ of the transitions between bands has local peaks of 4.1 at 1.5 eV, 6.1 at 3.6 eV and 6.3 at 6.0 eV. It is already over 1 at 0.3 eV, the lowest energy that is looked at, so no onset is given.", "Between 0.5 and 5 eV, a small sphere of it in water absorbs with its most prominent peak at 3.90 eV, where its cross-section for each volume is 31 μm² per μm³ and ε is 2.8 + 4.5i. The sphere's plasmon needs ε₁ near −3.5 and a small ε₂.", "The remaining notes are on the crystal's structure and ground state.", "The ground state's bands, in r²SCAN+rVV10, touch or overlap only slightly, and that functional can close a real gap.", "Spin–orbit coupling takes the ground state's density of states at the Fermi level from 0.16 to 0.09 per eV per atom."]}, "run_times": {"this_property": ["r²SCAN+rVV10 single point with independent-particle optics (10 atoms, 5×5×5 k-mesh, 115 empty bands, k·p interpolation between the k-points): 50 min on 4 vCPUs (Intel Xeon)."]}}